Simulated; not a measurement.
{"formula": "GaSnF4", "space_group": "C2/m", "property": "Seebeck coefficient against doping and temperature", "of": {"carriers": "electrons"}, "method": {"name": "Boltzmann equation at a constant relaxation time, on HSE06's bands with spin–orbit coupling, as our own script fitted them to its levels and r²SCAN's", "program": "The DFT code and BoltzTraP2 26.3.1", "known_error": "In our only tests with gaps over 1 eV in r²SCAN, on three oxides and TiCoSb, whose gaps reach 2.2 eV, it fell short of all 14 measured coefficients, typically by a third."}, "notes": ["BoltzTraP2 interpolated the bands from 350 k-points that symmetry leaves distinct, and misses further points near the edges by about 1 meV.", "Each mass is that of one parabolic band with as many electrons and the same conductivity or Seebeck coefficient.", "The values without an axis are for grains of all orientations side by side. In so low a symmetry the axes are the conductivity's principal ones, which are found anew at each doping and temperature.", "While one sign of carrier conducts, the coefficient depends on how the relaxation time changes with energy, and not on its length. The second set of values has scattering in proportion to the density of states, which in doped crystals missed measurements by more, nearly always falling short, and sometimes had the wrong sign.", "Doping only moves the Fermi level in the static crystal's bands, which is crude at 10²¹ per cm³. Phonon drag and polarons are left out, and whether the crystal can be so doped or so heated isn't calculated.", "The remaining notes are on the crystal's structure and ground state.", "The gap of a halide in r²SCAN is typically 25 to 35% too narrow, by our tests."], "values": {"net_doping_per_cm3": [1e+18, 1e+19, 1e+20, 1e+21], "seebeck_coefficient_microvolt_per_K": {"300 K": [-511, -321, -170, -68], "600 K": [-655, -458, -271, -115], "900 K": [-718, -520, -325, -145]}, "seebeck_coefficient_with_scattering_by_density_of_states_microvolt_per_K": {"300 K": [-398, -206, -61, -36], "600 K": [-535, -339, -164, -72], "900 K": [-620, -423, -235, -99]}, "seebeck_coefficient_by_axis_microvolt_per_K": {"best conducting": {"300 K": [-487, -296, -191, -76], "600 K": [-680, -482, -292, -127], "900 K": [-738, -540, -344, -158]}, "second": {"300 K": [-536, -346, -145, -63], "600 K": [-630, -433, -251, -105], "900 K": [-700, -502, -309, -132]}, "third": {"300 K": [-516, -326, -171, -57], "600 K": [-646, -449, -258, -99], "900 K": [-699, -501, -306, -128]}}, "conductivity_over_relaxation_time_1e18_per_ohm_m_s": {"300 K": [0.034, 0.33, 3.0, 24], "600 K": [0.027, 0.27, 2.6, 23], "900 K": [0.024, 0.24, 2.4, 22]}, "conductivity_over_relaxation_time_by_axis_1e18_per_ohm_m_s": {"best conducting": {"300 K": [0.042, 0.4, 3.5, 36], "600 K": [0.035, 0.35, 3.5, 36], "900 K": [0.035, 0.35, 3.5, 35]}, "second": {"300 K": [0.036, 0.36, 3.2, 21], "600 K": [0.027, 0.27, 2.5, 20], "900 K": [0.022, 0.21, 2.1, 18]}, "third": {"300 K": [0.025, 0.24, 2.2, 15], "600 K": [0.02, 0.2, 1.9, 14], "900 K": [0.016, 0.16, 1.6, 13]}}, "fermi_level_above_the_conduction_band_bottom_eV": {"300 K": [-0.08, -0.02, 0.06, 0.21], "600 K": [-0.24, -0.12, 0.01, 0.19], "900 K": [-0.43, -0.25, -0.06, 0.17]}, "conductivity_mass_in_electron_masses": {"300 K": [0.83, 0.84, 0.95, 1.2], "600 K": [1.0, 1.0, 1.1, 1.2], "900 K": [1.2, 1.2, 1.2, 1.3]}, "seebeck_mass_in_electron_masses": {"300 K": [1.1, 1.2, 1.6, 2.3], "600 K": [1.8, 1.8, 1.9, 2.1], "900 K": [1.9, 1.9, 1.9, 1.9]}, "highest_power_factor_over_relaxation_time_1e10_W_per_m_K2_s": {"300 K": 11, "600 K": 31, "900 K": 46}, "doping_at_that_power_factor_per_cm3": {"300 K": 1e+21, "600 K": 8e+20, "900 K": 8e+20}, "seebeck_coefficient_at_that_power_factor_microvolt_per_K": {"300 K": -69, "600 K": -132, "900 K": -160}, "with_a_coefficient_of_at_least_100_microvolt_per_K": {"highest_power_factor_over_relaxation_time_1e10_W_per_m_K2_s": {"300 K": 10}, "doping_at_that_power_factor_per_cm3": {"300 K": 4e+20}, "seebeck_coefficient_at_that_power_factor_microvolt_per_K": {"300 K": -103}}, "gap_of_these_bands_eV": 4.46}, "structure": {"cell": {"a": 14.558, "b": 4.039, "c": 7.294, "beta": 116.92}, "sites": [["Ga", "4i", 0.0115, 0, 0.1753], ["Sn", "4i", 0.2409, 0, 0.764], ["F", "4i", 0.0876, 0, 0.7271], ["F", "4i", 0.1388, 0, 0.4056], ["F", "4i", 0.2751, 0, 0.1202], ["F", "4i", 0.4887, 0, 0.7911]], "relaxed_in": "r²SCAN", "starting_structure": "a calculated one from the Alexandria database"}, "ground_state": {"method": "r²SCAN", "program": "dft", "energy_above_hull_meV_per_atom": 126, "magnetic_order": "none"}, "notes_on_the_results": {"notes": ["The bands are r²SCAN's, corrected by a fit to HSE06's own levels at 42 k-points. Near the edges the fit misses a point that is left out of it by about 2 meV, on average.", "The bands have a gap of 4.46 eV, against a gap of 3.73 eV in r²SCAN with spin–orbit coupling.", "Within 0.3 eV of their bottom, the conduction bands have minima at the zone-boundary point k = (1, 0, −0.5) (one valley), at the zone-boundary point k = (0, 0, 0.5) (one valley, 0.06 eV higher) and at a point near k = (0.99, 0.45, −0.5) (2 valleys, 0.18 eV higher). Here k is in the reciprocal axes of the conventional cell. Valleys with a barrier of under 15 meV between them count as one.", "The highest power factor is sought among the dopings of 10¹⁷ to 10²¹ per cm³ that give the coefficient the carriers' own sign, and leave the Fermi level within 0.5 eV of the gap. At 300 K its coefficient is under 100 μV/K in size, so the carriers' own conduction of heat would leave a poor thermoelectric."]}, "run_times": {"this_property": ["r²SCAN+SOC single point with band energies, 7 runs (12 atoms, 48 k-points): from 9 s (bands at 36 k-points) to 33 s (bands at 99 k-points) on 16 vCPUs (Intel Xeon), summing to 2.2 min.", "Gaussian-process model of a hybrid's correction to the bands, 3 runs: 1 to 2 s each on 4 vCPUs (Intel Xeon), summing to 5 s.", "HSE06+SOC single point with band energies, 2 runs (12 atoms, 30 k-points, light settings): 78 s (bands at 12 k-points) and 2.2 min (bands at 18 k-points) on 16 vCPUs (Intel Xeon).", "BoltzTraP2, band interpolation and Boltzmann transport (12 atoms, 5 bands, 350 irreducible k-points): 5 s on 4 vCPUs (Intel Xeon).", "BoltzTraP2, band interpolation and search for valleys (12 atoms, 5 bands, 350 irreducible k-points): 4 s on 4 vCPUs (Intel Xeon).", "Together these used 93 vCPU-minutes."]}}